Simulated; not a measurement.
{"formula": "Cs4V2S7", "space_group": "C2/m", "property": "effective masses", "method": {"name": "r²SCAN+rVV10 without spin–orbit coupling or phonons, as the bare bands' conductivity masses, averaged over each edge's carriers at 300 K", "program": "The DFT code and BoltzTraP2 26.3.1", "known_error": "In our tests against HSE06 with spin–orbit coupling, r²SCAN's mean masses were 8% off for the electrons of 12 semiconductors and 13% off for the holes of nine, which were mostly too light."}, "notes": ["A carrier's mass is the harmonic mean over directions.", "The distance to the next band is the least at one k-point, among the states within 0.1 eV of the edge.", "The remaining notes are on the crystal's structure and ground state.", "The gap in r²SCAN+rVV10 is typically 20 to 30% too narrow, by our tests."], "structure": {"cell": {"a": 12.981, "b": 7.484, "c": 9.239, "beta": 107.59}, "sites": [["Cs", "2a", 0, 0, 0], ["Cs", "2c", 0, 0, 0.5], ["Cs", "4i", 0.3415, 0, 0.2746], ["V", "4i", 0.3574, 0, 0.7934], ["S", "2b", 0, 0.5, 0], ["S", "4i", 0.212, 0, 0.8534], ["S", "8j", 0.1319, 0.2706, 0.3334]], "relaxed_in": "r²SCAN+rVV10", "starting_structure": "a calculated one, made by putting other elements into a structure from the Materials Project or the Crystallography Open Database and relaxing it with the learned potential PET-OMat"}, "values": {"electron_mass_mₑ": 2.3, "electron_masses_by_direction_mₑ": {"at 22° from the normal to the ab plane": 1.2, "along b": 3.7, "at 7° from [10−1]": 4.5}, "electron_density_of_states_mass_mₑ": 2.8, "effective_density_of_conduction_states_at_300_K_per_cm3": 1.2e+20, "conduction_bottom_at": "Γ", "distance_to_the_next_conduction_band_eV": 0.0, "hole_mass_mₑ": 0.92, "hole_masses_by_direction_mₑ": {"at 21° from the normal to the ab plane": 0.43, "along b": 1.2, "at 8° from [10−1]": 8.3}, "hole_density_of_states_mass_mₑ": 1.4, "effective_density_of_valence_states_at_300_K_per_cm3": 4.1e+19, "valence_top_at": "Γ", "distance_to_the_next_valence_band_eV": 0.19}, "ground_state": {"method": "r²SCAN+rVV10", "program": "dft", "energy_above_hull_meV_per_atom": 41, "magnetic_order": "none"}, "run_times": {"this_property": ["r²SCAN+rVV10 single point with band energies, 6 runs (13 atoms, 3×3×3 k-mesh): from 9 s (bands at 40 k-points) to 50 s (bands at 275 k-points) on 16 vCPUs (Intel Xeon), summing to 3.3 min.", "BoltzTraP2, band interpolation and Boltzmann transport (13 atoms, 7 bands, 814 irreducible k-points): 27 s on 4 vCPUs (AMD EPYC).", "Together these used 55 vCPU-minutes."]}}